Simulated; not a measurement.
{"series": "CH3CH2I* → CH2CH2I* + H* on Rh(111)", "what_changes": "the layer that covers the face", "about": "These values are gathered from the members' own records, and the series may have further members that aren't given here. A pair of members is compared in the methods that have both. The methods disagree on it if two put it in opposite orders, each by more than any stated margin, and it's otherwise too close to tell if one is within that margin. Signs are counted likewise. A percentage is null where the mean size is within the margin. Agreement between methods doesn't show that they're right.", "quantities": [{"quantity": "the top above the free molecule, in eV", "methods_and_checks": ["Plane-wave PAW DFT. rev-vdW-DF2 made the structures and vibrations, from starts that learned potentials proposed, and r²SCAN+rVV10, optB88-vdW and RPBE are single points on those structures. optB88-vdW is close kin to rev-vdW-DF2, so their agreement shows little. RPBE has no dispersion, so it binds large fragments too weakly, to the slab and to each other. A star marks what is adsorbed. Energies are electronic, with no zero-point energy unless they say so. PET-MAD ran with D3 dispersion. A covered cell keeps its whole layer, and no barrier to getting through that is counted. Against 15 barriers of small molecules on Ru, Rh, Ir and NiAl, derived from measurements (three are those of functionals that match molecular beams, one of them RPBE), the mean absolute error was 0.41 eV (46% of the mean size) in rev-vdW-DF2, 0.50 (55%) in r²SCAN+rVV10, 0.35 (39%) in optB88-vdW and 0.16 (18%) in RPBE. On average rev-vdW-DF2 put the 7 from the gas 0.56 eV (77%) too low, the 5 splittings on the surface 0.29 eV (31%) too low and the 3 recombinations 0.28 eV (22%) too high. In rev-vdW-DF2, 29 differences between them of over 0.2 eV (0.87 on average) were 58% off, and 86% had the right sign. So rev-vdW-DF2 missed our pass mark (0.2 eV and 25%, with differences under 50% off and 85% right in sign). RPBE met it. Trends between faces are barely tested. No measured case had a halogen, a precursor or a large ligand, or was on Mo or a silicide. That check is of clean faces. Among spectators only two values were checked, water's binding among O on Ru and CO's barrier to burning among O on Rh (with 0.44 of a layer, against the measured 0.5), and the mean absolute error was 0.18 eV (20% of the mean size) in rev-vdW-DF2, 0.33 (37%) in r²SCAN+rVV10, 0.18 (21%) in optB88-vdW and 0.27 (30%) in RPBE. These are too few for a pass."], "members": [{"member": "none", "rev-vdW-DF2": -1.15, "r²SCAN+rVV10": -1.36, "optB88-vdW": -1.12, "RPBE": -0.06}, {"member": "hfac*, 2 in the cell, or 1.3 a nm² (hfac is hexafluoroacetylacetonate, C5HO2F6)", "note": "Its own record lists doubts.", "rev-vdW-DF2": -0.83, "r²SCAN+rVV10": -1.07, "optB88-vdW": -0.77, "RPBE": 0.64}, {"member": "(Cp)*, 3 in the cell, or 1.9 a nm² (Cp is cyclopentadienyl, C5H5)", "note": "On the lowest proposed path DFT couldn't converge this step's saddle, so the barrier is only an estimate, which may be too high or too low. Its own record lists doubts.", "rev-vdW-DF2": -0.36, "r²SCAN+rVV10": -0.63, "optB88-vdW": -0.27, "RPBE": 1.22}, {"member": "(EtCp)*, 3 in the cell, or 1.9 a nm² (EtCp is ethylcyclopentadienyl, C7H9)", "note": "On the lowest proposed path DFT couldn't converge this step's saddle, so the barrier is only an estimate, which may be too high or too low. Its own record lists doubts.", "rev-vdW-DF2": -0.14, "r²SCAN+rVV10": -0.36, "optB88-vdW": -0.07, "RPBE": 1.49}, {"member": "(MeCp)*, 3 in the cell, or 1.9 a nm² (MeCp is methylcyclopentadienyl, C6H7)", "note": "On the lowest proposed path DFT couldn't converge this step's saddle, so the barrier is only an estimate, which may be too high or too low. Its own record lists doubts.", "rev-vdW-DF2": -0.2, "r²SCAN+rVV10": -0.46, "optB88-vdW": -0.13, "RPBE": 1.45}, {"member": "acac*, 3 in the cell, or 1.9 a nm² (acac is acetylacetonate, C5H7O2)", "note": "Its own record lists doubts.", "rev-vdW-DF2": -0.24, "r²SCAN+rVV10": -0.45, "optB88-vdW": -0.16, "RPBE": 1.44}, {"member": "Me-amd*, 4 in the cell, or 2.5 a nm² (Me-amd is N,N'-dimethylacetamidinate, C4H9N2)", "rev-vdW-DF2": -0.03, "r²SCAN+rVV10": -0.22, "optB88-vdW": -0.11, "RPBE": 1.51}, {"member": "CH2CHCH2*, 3 in the cell, or 3.0 a nm²", "note": "Its own record lists doubts.", "rev-vdW-DF2": 0.04, "r²SCAN+rVV10": -0.24, "optB88-vdW": 0.15, "RPBE": 1.96}, {"member": "PF3*, 3 in the cell, or 3.0 a nm²", "note": "Its own record lists doubts.", "rev-vdW-DF2": -0.55, "r²SCAN+rVV10": -0.81, "optB88-vdW": -0.45, "RPBE": 1.21}, {"member": "I*, 5 in the cell, or 5.0 a nm²", "note": "Its own record lists doubts.", "rev-vdW-DF2": 0.54, "r²SCAN+rVV10": 0.38, "optB88-vdW": 0.6, "RPBE": 2.24}, {"member": "Cl*, 6 in the cell, or 6.0 a nm²", "note": "Its own record lists doubts.", "rev-vdW-DF2": 0.13, "r²SCAN+rVV10": -0.08, "optB88-vdW": 0.13, "RPBE": 1.72}, {"member": "CO*, 10 in the cell, or 9.9 a nm²", "rev-vdW-DF2": 0.43, "r²SCAN+rVV10": 0.08, "optB88-vdW": 0.53, "RPBE": 2.74}, {"member": "F*, 10 in the cell, or 9.9 a nm²", "note": "Its own record lists doubts.", "rev-vdW-DF2": -0.69, "r²SCAN+rVV10": -0.89, "optB88-vdW": -0.68, "RPBE": 1.03}], "agreement": {"margin": 0.05, "all methods but RPBE": {"on_each_member's_sign": {"agree": 10, "disagree": 2, "too_close_to_tell": 1}, "on_each_pair's_order": {"agree": 72, "disagree": 0, "too_close_to_tell": 6}}, "all methods": {"on_each_member's_sign": {"agree": 3, "disagree": 10}, "on_each_pair's_order": {"agree": 68, "disagree": 2, "too_close_to_tell": 8}}, "r²SCAN+rVV10 against rev-vdW-DF2": {"on_each_member's_sign": {"agree": 10, "disagree": 1, "too_close_to_tell": 2}, "on_each_pair's_order": {"agree": 76, "disagree": 0, "too_close_to_tell": 2}, "mean_difference": -0.235, "mean_absolute_difference_as_percent_of_the_mean_size": 57.4, "mean_absolute_difference_in_changes_between_members_as_percent_of_their_mean_size": 9.7}, "optB88-vdW against rev-vdW-DF2": {"on_each_member's_sign": {"agree": 11, "disagree": 0, "too_close_to_tell": 2}, "on_each_pair's_order": {"agree": 73, "disagree": 0, "too_close_to_tell": 5}, "mean_difference": 0.0538, "mean_absolute_difference_as_percent_of_the_mean_size": 16.1, "mean_absolute_difference_in_changes_between_members_as_percent_of_their_mean_size": 10.0}, "RPBE against rev-vdW-DF2": {"on_each_member's_sign": {"agree": 4, "disagree": 7, "too_close_to_tell": 2}, "on_each_pair's_order": {"agree": 71, "disagree": 2, "too_close_to_tell": 5}, "mean_difference": 1.66, "mean_absolute_difference_as_percent_of_the_mean_size": 406.0, "mean_absolute_difference_in_changes_between_members_as_percent_of_their_mean_size": 50.1}}}]}